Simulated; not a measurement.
{"formula": "EuIr4B4", "space_group": "P4_2/n", "property": "Mössbauer parameters", "of": {"nucleus": "151Eu"}, "method": {"name": "r²SCAN", "program": "dft", "known_error": "In our tests its isomer shifts missed 26 measured ones by 1.3 mm/s on average, of a range of 14."}, "notes": ["The parameters are for atoms at rest. Velocities are for the γ ray of 21.54 keV. The coupling is eQVzz, for the ground level's tabulated quadrupole moment Q of +903 mb (Stone, IAEA, INDC(NDS)-0833, 2021).", "The isomer shift is against EuF₃, from the density at the nucleus by a straight line that is fitted to the measured shifts of 26 sites. It spreads the shifts of Eu(II) about half as widely again as they are measured. For Eu(III) it has held only in oxides and a fluoride. Beside Cl and Br, r²SCAN left that ion partly divalent, and its shift 4 mm/s too low. We haven't compared this nucleus's calculated couplings with measured ones.", "Spin–orbit coupling is left out, which can move the gradients at and beside Eu and Ir. In our tests it moved some heavy elements' by next to nothing, and Bi's in Bi₂Se₃ by over half.", "The gradients are those of the magnetic state, whose order, uneven filling of the orbitals or slight distortion can give a site a gradient or an asymmetry that the structure's symmetry forbids.", "In a metal, Eu that is really trivalent or of intermediate valence can come out too nearly divalent, with a shift that is several mm/s too low.", "The remaining notes are on the crystal's structure and ground state.", "r²SCAN puts Eu's filled 4f levels too high, which narrows the gap of a compound of divalent Eu or closes it, and its volume can be 5% too small. It also binds trivalent Eu too weakly, by about 0.6 eV for each Eu atom beyond its usual error, in our test against measurement.", "r²SCAN can choose the wrong magnetic order in a metal."], "caution": "The crystal's structure or ground state is in some doubt; see the notes after the results.", "values": {"sites": {"Eu": {"isomer_shift_mm_per_s": -7.9, "quadrupole_coupling_mm_per_s": 15.45, "Vzz_1e21_V_per_m2": 12.3, "asymmetry": 0.01, "Vzz_axis": "along c"}}}, "structure": {"origin_choice": 2, "cell": {"a": 7.662, "c": 3.953}, "sites": [["Eu", "2a", 0.25, 0.25, 0.25], ["Ir", "8g", 0.0933, 0.6397, 0.1432], ["B", "8g", 0.0281, 0.9073, 0.143]], "relaxed_in": "r²SCAN", "starting_structure": "a measured one from the Crystallography Open Database"}, "ground_state": {"method": "r²SCAN", "program": "dft", "energy_above_hull_meV_per_atom": 0, "magnetic_order": "antiferromagnetic", "kind_of_order_is_decided_in_this_method": false}, "notes_on_the_results": {"notes": ["No hyperfine field is given, since in our tests at Eu and Gd its contact part was 3 to 8 times the whole measured field.", "The remaining notes are on the crystal's structure and ground state.", "The magnetic order is undecided, since the lowest states are too close to rank with confidence."]}, "run_times": {"this_property": ["r²SCAN single point with electric field gradients, 2 runs (36 atoms, spin-polarised): 59 s (108 k-points) and 86 s (224 k-points) on 16 vCPUs (AMD EPYC)."]}}